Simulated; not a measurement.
{"formula": "MgSe", "space_group": "Fm-3m", "property": "band gap", "method": {"name": "HSE06, without phonons or spin–orbit coupling, but for the values that name the coupling", "program": "dft", "known_error": "In our tests on 150 semiconductors to which it gave 1 to 4 eV, HSE06 missed the measured gap by 0.3 eV on average, and was up to about 1 eV too narrow in ionic ones."}, "notes": ["The change that spin–orbit coupling makes to the gap is from HSE06 made self-consistent with it.", "In our tests on 16 gaps under 4 eV, HSE06 with the coupling was 0.2 eV narrower than measured on average, and it can be 1 eV narrower in an ionic crystal.", "The remaining notes are on the crystal's structure and ground state.", "A real form can lie above another if it is made at high pressure or temperature. DFT can also misrank two forms, as r²SCAN puts rutile above anatase, and hcp Co above bcc."], "structure": {"cell": {"a": 5.473}, "sites": [["Mg", "4a", 0, 0, 0], ["Se", "4b", 0.5, 0.5, 0.5]], "relaxed_in": "r²SCAN", "starting_structure": "a measured one from the Crystallography Open Database"}, "values": {"band_gap_eV": 2.65, "gap_type": "indirect", "valence_top_at": "Γ", "conduction_bottom_at": "X", "least_direct_gap_eV": 3.52, "least_direct_gap_at": "Γ", "band_gap_with_spin_orbit_eV": 2.51, "least_direct_gap_with_spin_orbit_eV": 3.37}, "measured": ["Measured on MgSe (zinc blende, F-43m): band gap 4.05 eV (300 K).", "Measured on MgSe (zincblende, F-43m): band gap 4.0 eV."], "ground_state": {"method": "r²SCAN", "program": "dft", "energy_above_hull_meV_per_atom": 11, "band_gap_eV": 2.47, "magnetic_order": "none"}, "notes_on_the_results": {"notes": ["The remaining notes are on the crystal's structure and ground state.", "The crystal lies 11 meV per atom above another structure of this formula, one from the Materials Project in space group P6_3mc."]}, "run_times": {"this_property": ["HSE06 single point with band energies (2 atoms, 6×6×6 k-mesh, bands at 1 k-point): 7 s on 16 vCPUs (Intel Xeon).", "r²SCAN+SOC single point with band energies (2 atoms, 5×5×5 k-mesh, with a search for the band edges): 9 s on 4 vCPUs (AMD EPYC).", "HSE06+SOC single point (2 atoms, 6×6×6 k-mesh): 14 s on 16 vCPUs (AMD EPYC).", "Together these used 6.2 vCPU-minutes."]}}